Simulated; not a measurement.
{"formula": "SrF2", "space_group": "Fm-3m", "property": "the optical frequencies, with the atoms that move in each", "method": {"name": "lattice dynamics at Γ, starting from the crystal as relaxed in optB86b-vdW", "program": "VASP 6.6.1", "run_in": "optB86b-vdW", "as_run": ["VASP calculated the vibrations at Γ from displacements in optB86b-vdW, for the relaxed crystal."], "in_general": "The harmonic frequencies at the zone centre of the primitive cell are calculated in the ground state's own method and magnetic order, for a metal or an insulator. They leave out the longitudinal shift, anharmonicity and the rest of the zone, so they can't show that a crystal is stable. Against 15 or more crystals' measurements, r²SCAN's and HSE06's highest frequency was typically 2 or 3% off, more if soft. Our DFT code gives the force constants, or VASP the forces on displaced atoms, from which our own scripts take them. The scripts impose the crystal's symmetry and the acoustic sum rule, and find the modes."}, "notes": ["VASP calculated the vibrations at Γ from displacements in optB86b-vdW, for the relaxed crystal."], "structure": {"cell": {"a": 5.801}, "sites": [["Sr", "4a", 0, 0, 0], ["F", "8c", 0.25, 0.25, 0.25]], "relaxed_in": "optB86b-vdW", "starting_structure": "a measured one from the Crystallography Open Database"}, "values": {"lowest_optical_vibration_at_Γ_in_cm⁻¹": 216, "highest_vibration_at_Γ_without_the_longitudinal_shift_in_cm⁻¹": 286}, "notes_on_the_results": {"notes": ["Optical vibrations at Γ in cm⁻¹, each with the element that has the largest share of its kinetic energy: 216 (×3, 70% F), 286 (×3, 100% F). In a polar crystal these are the transverse frequencies.", "Each element's frequency in cm⁻¹, if one of its atoms moved in every primitive cell, all in step, with the other atoms held, as a root mean square over sites and directions: Sr 119 and F 239. The root mean square of all the frequencies at Γ, with the three acoustic ones as zero, is 207 cm⁻¹."]}, "run_times": {"this_calculation": ["VASP, optB86b-vdW forces in one displaced cell for Γ phonons, 2 runs (3 atoms, 6×6×6 k-mesh): 26 to 27 s each on 16 vCPUs."]}}